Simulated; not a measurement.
{"formula": "HfZrTiNi2Pd2As4", "space_group": "Pm", "property": "electric field gradients and quadrupole couplings", "method": {"name": "r²SCAN", "program": "our DFT code", "known_error": "In our tests on 74 crystals, 83 quadrupole couplings of various elements lay typically 10% from the measured ones, and within 25% four times in five, though small ones can be far off."}, "notes": ["The gradients are for atoms at rest. Vzz is the tensor's principal value of largest size. A coupling is the size of eQVzz/h, for the isotope's tabulated quadrupole moment Q (Stone, IAEA, INDC(NDS)-0833, 2021). A site's number counts its element's sites in the structure's order.", "Spin–orbit coupling is left out, which can move the gradients at and beside Hf. In our tests it moved some heavy elements' by next to nothing, and Bi's in Bi₂Se₃ by over half."], "caution": "Some of these results are doubtful; see the notes after them.", "values": {"sites": {"Hf": {"Vzz_1e21_V_per_m2": -6.73, "asymmetry": 0.45, "isotope": "177Hf", "quadrupole_coupling_size_MHz": 549, "highest_NQR_line_MHz": 115}, "Zr": {"Vzz_1e21_V_per_m2": -4.19, "asymmetry": 0.23, "isotope": "91Zr", "quadrupole_coupling_size_MHz": 17.8, "highest_NQR_line_MHz": 5.29}, "Ti": {"Vzz_1e21_V_per_m2": 3.17, "asymmetry": 0.72, "isotope": "49Ti", "quadrupole_coupling_size_MHz": 18.9, "highest_NQR_line_MHz": 3.84}, "Ni1": {"Vzz_1e21_V_per_m2": -2.15, "asymmetry": 0.25, "isotope": "61Ni", "quadrupole_coupling_size_MHz": 8.44, "highest_NQR_line_MHz": 4.26}, "Ni2": {"Vzz_1e21_V_per_m2": 3.69, "asymmetry": 0.09, "isotope": "61Ni", "quadrupole_coupling_size_MHz": 14.4, "highest_NQR_line_MHz": 7.23}, "Pd1": {"Vzz_1e21_V_per_m2": null}, "Pd2": {"Vzz_1e21_V_per_m2": null}, "As1": {"Vzz_1e21_V_per_m2": 2.39, "asymmetry": 0.2, "Vzz_axis": "at 61° to its shortest bond (to Ni)", "isotope": "75As", "quadrupole_coupling_size_MHz": 18.0, "highest_NQR_line_MHz": 9.04}, "As2": {"Vzz_1e21_V_per_m2": -13.1, "asymmetry": 0.46, "Vzz_axis": "towards a neighbouring Zr", "isotope": "75As", "quadrupole_coupling_size_MHz": 98.6, "highest_NQR_line_MHz": 51.0}, "As3": {"Vzz_1e21_V_per_m2": 11.3, "asymmetry": 0.01, "Vzz_axis": "towards a neighbouring Pd", "isotope": "75As", "quadrupole_coupling_size_MHz": 84.7, "highest_NQR_line_MHz": 42.4}, "As4": {"Vzz_1e21_V_per_m2": 7.73, "asymmetry": 0.17, "Vzz_axis": "towards a neighbouring Ni", "isotope": "75As", "quadrupole_coupling_size_MHz": 58.1, "highest_NQR_line_MHz": 29.2}}}, "structure": {"cell": {"a": 6.578, "b": 3.8, "c": 7.32, "beta": 90.67}, "sites": [["Hf", "1a", 0, 0, 0], ["Zr", "1a", 0.4919, 0, 0.8607], ["Ti", "1b", 0.9324, 0.5, 0.3828], ["Ni", "1a", 0.0799, 0, 0.6328], ["Ni", "1b", 0.8419, 0.5, 0.745], ["Pd", "1a", 0.6014, 0, 0.2555], ["Pd", "1b", 0.3027, 0.5, 0.1277], ["As", "1a", 0.2019, 0, 0.3351], ["As", "1a", 0.7195, 0, 0.5722], ["As", "1b", 0.2091, 0.5, 0.7797], ["As", "1b", 0.7174, 0.5, 0.0556]], "relaxed_in": "r²SCAN", "starting_structure": "a calculated one from the Open Quantum Materials Database"}, "ground_state": {"method": "r²SCAN", "program": "our DFT code", "energy_above_hull_meV_per_atom": 25, "magnetic_order": "none"}, "notes_on_the_results": {"notes": ["In 10²¹ V/m², Vzz comes out as −3.44 (asymmetry 0.55) at Pd1 and +1.74 (asymmetry 0.00) at Pd2. That isn't given as a value, since it's what is left of large parts that cancel, on which our codes have disagreed.", "By Löwdin's projections, As2's p orbital along the axis of Vzz holds 1.36 electrons, and the two across it 1.26 each on average; As3's p orbital along the axis of Vzz holds 1.22 electrons, and the two across it 1.32 each on average; As4's p orbital along the axis of Vzz holds 1.27 electrons, and the two across it 1.31 each on average. These counts move charge from anions to cations, so they compare only between sites with like neighbours, and to about 0.03 electron. In our tests an imbalance of under 0.2 electron followed the gradient poorly.", "The gradient at Ni1 and Ni2 is less sure than the known error says. In our repeats of gradients over 0.3 × 10²¹ V/m² that passed our other checks, our DFT code's and VASP's sizes differed by over a quarter at 17 of 48 sites of Ni and 12 of 44 of Ir, against 4% of all others.", "At Hf, Zr, Ti, Ni1 and Ni2, a coarser mesh of k-points may change the gradient by up to a quarter, or by 0.04 × 10²¹ V/m² where it is small."]}, "run_times": {"this_property": ["Our DFT code, r²SCAN single point with electric field gradients, 2 runs (11 atoms): 55 s (480 k-points) and 70 s (1,008 k-points) on 16 vCPUs (Intel Xeon).", "Our DFT code, r²SCAN single point (11 atoms, 480 k-points): 65 s on 16 vCPUs (Intel Xeon).", "Together these used 51 vCPU-minutes."]}}